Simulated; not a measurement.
{"formula": "Rh7Pd", "space_group": "Fm-3m", "property": "optical response and colour of a metal", "method": {"name": "r²SCAN", "program": "dft", "known_error": "In our tests on 21 metals, its reflectance near 633 nm missed the measured one by 4 percentage points in the median, but by 19 to 28 in copper, TiN and AuAl₂, and in an earlier test by 38 in VN."}, "notes": ["The spectrum is that of independent particles, without local fields or spin–orbit coupling. The free electrons' damping isn't calculated, but taken as 0.1 eV. The transitions between bands are smeared by 0.1 eV, and their lifetimes, which would smooth peaks and dips, are left out.", "A reflectance is a flat surface's at normal incidence, and the colour is that of its mirror reflection in daylight. They and ε are means over polarisations. The film is free-standing and has that mean ε, and the sunlight is AM1.5G. The sphere is far smaller than the wavelength, and a value for a range is a mean over photon energy. The dip is the lowest clear local minimum from 390 to 750 nm, and its place is only rough.", "The lowest plasmon is taken as the first energy at which ε₁ rises through zero with an ε₂ under 2, or under 5 if that zero is sharp. The strongest peak of energy loss can lie far higher. Over 8 eV ε₁ often grazes zero, so the plasmon can be many eV wide, and another zero could have counted. Its energy hasn't been tested against measurement."], "structure": {"cell": {"a": 7.626}, "sites": [["Rh", "4a", 0, 0, 0], ["Rh", "24d", 0, 0.25, 0.25], ["Pd", "4b", 0.5, 0.5, 0.5]], "relaxed_in": "r²SCAN", "starting_structure": "a calculated one from the Open Quantum Materials Database"}, "values": {"unscreened_plasma_energy_of_free_electrons_eV": 8.11, "lowest_plasmon_eV": 8.87, "interband_onset_eV": null, "reflectance_percent": {"450 nm": 77, "550 nm": 82, "633 nm": 83, "650 nm": 83}, "permittivity_at_633_nm": {"ε1": -38, "ε2": 29}, "dip_in_reflectance": {"wavelength_nm": 420, "reflectance_percent": 77}, "interband_ε2": {"0.5 eV": 169, "0.75 eV": 76, "1 eV": 60, "1.25 eV": 52, "1.5 eV": 43, "2 eV": 26, "3 eV": 15, "5 eV": 3.7}, "plasmonic_quality_−ε1/ε2_at_633_nm": 1.3, "colour_CIELAB": {"L*": 92, "a*": 0, "b*": 3, "C*": 3}, "sunlight_absorbed_by_an_opaque_piece_percent": 16, "daylight_through_a_10_nm_film_percent": 11, "absorption_of_a_small_sphere_in_water_um2_per_um3": {"400 to 700 nm": 6.4, "700 to 1350 nm": 1.4}, "mean_interband_ε2_from_800_to_2500_nm": 69}, "ground_state": {"method": "r²SCAN", "program": "dft", "energy_above_hull_meV_per_atom": 55, "magnetic_order": "none"}, "notes_on_the_results": {"notes": ["With the transitions between bands, the lowest plasmon lies at 8.87 eV, where the mean ε₁ rises through zero and ε₂, with the free electrons' part, is 1.2.", "The mean ε₂ of the transitions between bands is already over 1 at 0.3 eV, the lowest energy that is looked at, so no onset is given. A clear window, in which it stays under 1 just above the plasmon, is looked for only where the plasmon lies under 5 eV.", "The absorption of a small sphere of it in water has no strong, clear peak between 0.5 and 5 eV, but rises to 94 μm² per μm³ by 5 eV. The sphere's plasmon needs ε₁ near −3.5 and a small ε₂."]}, "run_times": {"this_property": ["r²SCAN single point with independent-particle optics (8 atoms, 8×8×8 k-mesh, 147 bands, k·p interpolation between the k-points): 63 s on 4 vCPUs (AMD EPYC)."]}}